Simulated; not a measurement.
{"formula": "NiFeSi2O6", "space_group": "C2/c", "property": "relaxed structure and formation energy", "method": {"name": "r²SCAN+U (U = 2.4 eV on Ni and 2.5 eV on Fe)", "program": "dft", "known_error": "On oxides and halides with a U in our tests, it missed measured formation enthalpies by 0.03 eV per atom and volumes by 1% on average. Its competing phases and elements may have used any of our builds. Put on one zero, their energies agreed within 0.13 meV per atom in nine of ten, but about one magnetic run in fifty ended in another state."}, "notes": ["A learned potential took the relaxation's first steps, and DFT finished it. No distortion of lower symmetry was looked for, except any that an order of spins or orbitals brings, so the crystal may be unstable against one.", "The hull is built from a list of measured and predicted phases of these elements, in the same method. Most of those were relaxed by a learned potential and then loosely by DFT, which in a few left the potential's cell as it was.", "The energies of the metals with a U, and of O₂, F₂ and Cl₂, each have a shift that is fitted to measured formation enthalpies.", "A label such as O1 counts that element's sites, in the structure's order.", "The formation energy is relative to Ni's fitted energy, Fe's fitted energy, diamond Si and O₂'s fitted energy.", "Our list of phases has no other structure of this formula, so none was compared.", "Its gap is called direct or indirect in the zone of the magnetic cell, which is twice as large as the crystal's primitive cell and folds its bands.", "In our tests on oxides, the gap in r²SCAN with a U missed measured ones by 0.5 eV on average, and was about as often too wide as too narrow.", "r²SCAN+U can choose the wrong magnetic order, or give one to a crystal that really has none."], "caution": "Some of these results are doubtful; see the notes after them.", "structure": {"cell": {"a": 9.546, "b": 8.905, "c": 5.065, "beta": 104.75}, "sites": [["Ni", "4e", 0, 0.0937, 0.25], ["Fe", "4e", 0, 0.7315, 0.25], ["Si", "8f", 0.2021, 0.4115, 0.276], ["O", "8f", 0.1221, 0.0872, 0.6425], ["O", "8f", 0.1227, 0.2627, 0.1349], ["O", "8f", 0.1478, 0.4497, 0.5539]], "relaxed_in": "r²SCAN+U (U = 2.4 eV on Ni and 2.5 eV on Fe)", "before_relaxation": {"source": "a calculated one from the Open Quantum Materials Database", "space_group": "C2/c", "cell": {"a": 9.498, "b": 8.806, "c": 5.056, "beta": 104.23}, "sites": [["Ni", "4e", 0, 0.0922, 0.25], ["Fe", "4e", 0, 0.7278, 0.25], ["Si", "8f", 0.2019, 0.4104, 0.2821], ["O", "8f", 0.1212, 0.0876, 0.6391], ["O", "8f", 0.1233, 0.2602, 0.136], ["O", "8f", 0.1459, 0.4457, 0.5643]]}}, "values": {"formation_energy_eV_per_atom": -2.428, "energy_above_hull_meV_per_atom": 4, "band_gap_eV": 3.19, "gap_is_direct": true, "least_direct_gap_eV": 3.19, "density_g_per_cm3": 4.25, "volume_Å3_per_atom": 10.41, "magnetic_order": "antiferromagnetic", "kind_of_order_is_decided_in_this_method": true, "net_moment_μB_per_formula_unit": 0.0, "dimensions_of_bonding": 3, "is_polar": false, "nearest_neighbours_Å": {"Si–O": 1.6, "Fe–O": 2.0, "Ni–O": 2.03}, "neighbours": {"Ni": "6 O (2 at 2.03, 2 at 2.08 and 2 at 2.14 Å) [NiO₆ octahedron, angles 82 to 95°]", "Fe": "6 O (2 at 2.00, 2 at 2.14 and 2 at 2.51 Å) [FeO₆ octahedron, uneven bonds, angles 82 to 100°]", "Si": "4 O at 1.60 to 1.66 Å [SiO₄ tetrahedron, angles 106 to 117°]", "O1": "1 Si at 1.62 Å, 2 Ni at 2.03 and 2.14 Å and 1 Fe at 2.14 Å", "O2": "1 Si at 1.60 Å, 1 Fe at 2.00 Å and 1 Ni at 2.08 Å", "O3": "2 Si at 1.65 and 1.66 Å (128° apart) and 1 Fe at 2.51 Å"}, "shortest_distances_of_other_pairs_Å": {"Ni–Fe": 2.97, "Si–Si": 2.98, "Ni–Ni": 3.03, "Fe–Si": 3.13, "Ni–Si": 3.22}, "lowest_mixture_of_other_formulas": [{"formula": "SiO2", "space_group": "P3_221", "share_of_atoms": 0.6, "formation_energy_eV_per_atom": -3.12, "structure_is_from": "the Materials Project"}, {"formula": "NiFe2O4", "space_group": "Imma", "share_of_atoms": 0.35, "formation_energy_eV_per_atom": -1.598, "structure_is_from": "the Materials Project"}, {"formula": "Ni", "share_of_atoms": 0.05}], "energy_above_that_mixture_meV_per_atom": 4}, "notes_on_the_results": {"notes": ["Through its 6 O, Ni shares edges with 2 Ni and 3 Fe, and corners with 6 Si. Through its 6 O, Fe shares edges with 3 Ni, and corners with 8 Si. Through its 4 O, Si shares corners with 3 Ni, 4 Fe and 2 Si (Si–O–Si 128°).", "The lowest calculated mixture of competing phases rests on the fitted energy of Ni, with which that metal's compounds are usually off by 0.1 eV for each of its atoms, and seldom by over 0.3. Alloys and other metal-rich compounds of Ni are left out in r²SCAN+U, and one of them might lower the mixture.", "Occupations of the d shells' natural orbitals, out of 1 for each spin, with U = 2.5 eV on Fe and 2.4 eV on Ni: Ni, majority 1.00 × 5 and minority 1.00 × 3, 0.14, 0.12; Fe, majority 1.00 × 4, 0.98 and minority 0.99, 0.13, 0.06, 0.04, 0.03.", "The electrons with a U may settle in several states, and this is the lowest that a search found in this cell."]}, "run_times": {"relaxation_and_ground_state": ["The learned potential PET-OMat, first guess at the structure, which DFT may not use (20 atoms): 10 s on 4 vCPUs (AMD EPYC).", "r²SCAN+U single point, 13 runs (20 atoms): from 8 s (30 k-points, light settings) to 26 s (30 k-points, spin-polarised, light settings) on 4 vCPUs (AMD EPYC), summing to 3.6 min.", "r²SCAN+U single point, 21 runs (spin-polarised): from 8 s (40 atoms, 16 k-points, light settings) to 29 s (40 atoms, 108 k-points) on 16 vCPUs (AMD EPYC), summing to 4.6 min.", "r²SCAN+U search for the lowest filling of the orbitals, 2 runs (spin-polarised, light settings): 22 s (40 atoms, 6 k-points) and 42 s (20 atoms, 12 k-points) on 4 vCPUs (AMD EPYC).", "r²SCAN+U relaxation (20 atoms, 48 k-points, spin-polarised, 5 steps): 17 s on 16 vCPUs (AMD EPYC).", "r²SCAN+U single point with band energies, 2 runs (40 atoms, 108 k-points, spin-polarised): 36 s (bands at 11 k-points) and 88 s (bands at 68 k-points) on 16 vCPUs (AMD EPYC).", "Together these used 2.2 vCPU-hours."]}}